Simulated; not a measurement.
{"formula": "La2SnBi6", "space_group": "C2/m", "property": "plasma frequency and Fermi velocity", "method": {"name": "r²SCAN+rVV10", "program": "The DFT code and BoltzTraP2 26.3.1", "known_error": "In our tests on 28 metals, its plasma frequencies missed the measured ones by 13% in the median and were mostly too high, most of all in the magnets Fe and FeSn, at 1.7 and 2.6 times the measured."}, "notes": ["BoltzTraP2 interpolated the bands from 4591 irreducible k-points. The sums over the Fermi surface are at 300 K, without spin–orbit coupling. The plasma frequency is Drude's, unscreened. All electrons are taken to have one mean free path λ, which isn't calculated. Correlations that make electrons heavier are left out."], "structure": {"cell": {"a": 17.052, "b": 4.568, "c": 8.375, "beta": 118.27}, "sites": [["La", "4i", 0.4406, 0, 0.6751], ["Sn", "2a", 0, 0, 0], ["Bi", "4i", 0.0919, 0, 0.6599], ["Bi", "4i", 0.2147, 0, 0.3251], ["Bi", "4i", 0.338, 0, 0.9632]], "relaxed_in": "r²SCAN+rVV10", "starting_structure": "a calculated one from the Alexandria database"}, "values": {"plasma_frequency_eV": 3.13, "rms_fermi_velocity_1e5_m_per_s": 5.03, "resistivity_times_mean_free_path_1e-16_ohm_m2": 27.3, "lowest_plasma_frequency_eV": 2.88, "highest_plasma_frequency_eV": 3.29, "resistivity_times_mean_free_path_along_best_axis_1e-16_ohm_m2": 24.9, "resistivity_times_mean_free_path_along_worst_axis_1e-16_ohm_m2": 30.2}, "ground_state": {"method": "r²SCAN+rVV10", "program": "dft", "energy_above_hull_meV_per_atom": 81, "magnetic_order": "none"}, "notes_on_the_results": {"notes": ["The plasma frequency is 3.29 eV at 19° from [10−1], 3.22 along b and 2.88 at 22° from [101], with a root mean square of 3.13. On their own k-mesh, these sums have 0.47 states per eV and atom at the Fermi level.", "The resistivity times λ is 24.9 × 10⁻¹⁶ Ω m² at 18° from c, 27.2 along b and 30.2 at 18° from the normal to the bc plane, with a harmonic mean of 27.3."]}, "run_times": {"this_property": ["r²SCAN+rVV10 single point with band energies, 11 runs (9 atoms, 200 k-points): from 14 s (bands at 72 k-points) to 66 s (bands at 1,530 k-points) on 16 vCPUs (AMD EPYC), summing to 6.9 min.", "BoltzTraP2, band interpolation and Boltzmann transport, 4 runs (9 atoms): from 4 s (5 bands, 72 irreducible k-points) to 16 s (6 bands, 1,566 irreducible k-points) on 4 vCPUs (AMD EPYC), summing to 29 s.", "BoltzTraP2, band interpolation and Boltzmann transport (9 atoms, 6 bands, 4,591 irreducible k-points): 44 s on 32 vCPUs (AMD EPYC).", "Together these used 2.3 vCPU-hours."]}}